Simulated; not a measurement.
{"formula": "CoRhPt", "space_group": "I4mm", "property": "a calculation that gave no result", "of": {"calculation": "magnetocrystalline anisotropy", "settings": {"functional": "r2SCAN", "self-consistent": false}}, "method": {"name": "magnetocrystalline anisotropy, for the crystal as relaxed in r²SCAN", "program": "dft"}, "notes": ["The remaining notes are on the crystal's structure and ground state.", "r²SCAN puts the magnetic metals Cr, Fe and Co too low in energy beside many of their compounds, so one that has been made can seem unstable, most of all where that element is among its competing phases.", "The magnetic orders were compared without spin–orbit coupling, which is strong on Rh, and can change which is lowest.", "r²SCAN can give a metal moments that are too large, or that the real one lacks, and can choose the wrong order."], "structure": {"cell": {"a": 2.705, "c": 11.132}, "sites": [["Co", "2a", 0, 0, 0], ["Rh", "2a", 0, 0, 0.3479], ["Pt", "2a", 0, 0, 0.6635]], "relaxed_in": "r²SCAN", "starting_structure": "a calculated one from the Alexandria database"}, "ground_state": {"method": "r²SCAN", "program": "dft", "energy_above_hull_meV_per_atom": 21, "magnetic_order": "ferromagnetic"}, "notes_on_the_results": {"notes": ["The anisotropy is not settled, since the finest k-mesh gives K = −1.10 MJ/m³, but only to within about 0.49. Spin–orbit coupling is added to the collinear state by second variation. In r²SCAN the spin moments within atomic spheres are Co 2.31, Rh 0.94, Pt 0.38 μB. The net spin moment gives μ₀M = 1.00 T. The magnetic atoms are taken to be those of Co. The finest k-mesh has 30,375 points, with 36 empty bands and a smearing of 0.1 eV."]}, "run_times": {"this_calculation": ["r²SCAN single point with force-theorem magnetic anisotropy, 2 runs (3 atoms, 1,125 k-points, spin-polarised): 50 s and 2.0 min (9,000-point k-mesh for the non-self-consistent bands) on 4 vCPUs (AMD EPYC).", "r²SCAN single point with force-theorem magnetic anisotropy (3 atoms, 1,125 k-points, 30,375-point k-mesh for the non-self-consistent bands, spin-polarised): 73 s on 16 vCPUs (AMD EPYC).", "pymatgen, Ewald sums of magnetic dipoles: 1 s on 4 vCPUs (AMD EPYC).", "Together these used 31 vCPU-minutes."]}}